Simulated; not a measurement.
{"step": "Ru(EtCp)(dmpd)* → Ru(CH3C(CH)CHC(CH2)CH3)(EtCp)* + H*", "covered_by": "O*, 12 in the cell, or 7.5 a nm²", "abbreviations": {"dmpd": "2,4-dimethylpentadienyl, C7H11", "EtCp": "ethylcyclopentadienyl, C7H9"}, "face": "Ru(0001)", "about": "Part of a network of reactions for the thermal atomic layer deposition of Ru on itself. The slab was cut from the crystal at rev-vdW-DF2's lattice (a = 2.711, c = 4.276 Å), and is 6.4 Å thick, with its lowest 50% of atoms held. In rev-vdW-DF2's tests of this slab with Cl, CO and an adatom, a finer k-mesh than the energies' moved an energy of adsorption by up to 0.01 eV (0.5%), a wider cell (where the site was the same) by 0.01 eV (0.6%), and more held layers by 0.07 eV (3.3%), where the percentages are of those energies' mean size.", "method": "Plane-wave PAW DFT in our DFT code. rev-vdW-DF2 made the structures and vibrations, from starts that learned potentials proposed, and r²SCAN+rVV10, optB88-vdW and RPBE are single points on those structures. optB88-vdW is close kin to rev-vdW-DF2, so their agreement shows little. RPBE has no dispersion, so it binds large fragments too weakly, to the slab and to each other. A star marks what is adsorbed. Energies are electronic, with no zero-point energy unless they say so. PET-MAD ran with D3 dispersion. The slab is Ru100, with its lowest 50 atoms held, in a cell of 1.59 nm² by 25 Å, with a dipole correction. Its k-mesh is 2×2 shifted for structures and 3×3 shifted for energies, which are extrapolated from a Gaussian smearing of 0.2 eV. Each energy had a search for lower electronic states. rev-vdW-DF2's also tested for a magnet, and the other methods have spin only where it found one. In a bond or a structure the slab's atoms are marked (s) and the layer's (l), and z is from the slab's highest atom under the layer alone. Atoms count as bonded within 1.22 times the sum of their covalent radii plus 0.1 Å, and hollows of different stacking aren't told apart. Wavenumbers are with the slab held still, so by the reduced mass the stretch of a bond to one of its atoms is too low, by up to about half where that atom is much the lighter. The layer is held still too, so the stretch of a heavy atom's bond to one of its light atoms can be several times too low. The layer's copies are spectators, and whatever the equation names is added to them. Every structure has that same count, which stay whole on the slab but are arranged anew, and its energy is taken against the layer alone, as its own search arranged it, which needn't be the lowest way. What is added can squeeze the spectators into the rest of a small cell, which can cost more than on a wide face at this coverage. Only a metal atom that is added, bare or in a complex, may bond to spectators, and not if one of its ligands is their like. Any other bond to one counts as another species, and so as another step. Whether such a layer would form, or last at a process's temperature, isn't tested here. Each reactant and product is at its lowest found, in a cell of its own with the whole layer. But Ru(EtCp)(dmpd)* was sought by landing the free molecule, so a lower form may lie behind a barrier. A path may pass through such a form, and the values still count from the given one.", "the_layer_alone_in_rev-vdW-DF2": {"copies_by_their_bonds": {"O to 3 Ru": 12}}, "search": "The learned potential PET-MAD began 18 scans and 40 guesses with the bonds half made, tried tops in 112 further arrangements of the spectators, and refined the lowest. DFT tried 3 of its lowest paths, and a lower one may exist. Moves between sites, of the spectators too, are taken to be faster than the step.", "known_errors": ["Against 15 barriers of small molecules on Ru, Rh, Ir and NiAl, derived from measurements (three are those of functionals that match molecular beams, one of them RPBE), the mean absolute error was 0.41 eV (46% of the mean size) in rev-vdW-DF2, 0.50 (55%) in r²SCAN+rVV10, 0.35 (39%) in optB88-vdW and 0.16 (18%) in RPBE. On average rev-vdW-DF2 put the 7 from the gas 0.56 eV (77%) too low, the 5 splittings on the surface 0.29 eV (31%) too low and the 3 recombinations 0.28 eV (22%) too high. In rev-vdW-DF2, 29 differences between them of over 0.2 eV (0.87 on average) were 58% off, and 86% had the right sign. So rev-vdW-DF2 missed our pass mark (0.2 eV and 25%, with differences under 50% off and 85% right in sign). RPBE met it. Trends between faces are barely tested. No measured case had a halogen, a precursor or a large ligand, or was on Mo or a silicide.", "In all 26 whole reactions that were checked against tabulated enthalpies (of metal halides, carbonyls and RuO₄), all four methods put the way from the gaseous precursor to the film too far uphill, by a mean 1.6 to 1.9 eV a molecule (47% to 57% of the mean size). Their spread doesn't show this error, and how it's shared among the steps is unknown.", "That check is of clean faces. Among spectators only two values were checked, water's binding among O on Ru and CO's barrier to burning among O on Rh (with 0.44 of a layer, against the measured 0.5), and the mean absolute error was 0.18 eV (20% of the mean size) in rev-vdW-DF2, 0.33 (37%) in r²SCAN+rVV10, 0.18 (21%) in optB88-vdW and 0.27 (30%) in RPBE. These are too few for a pass.", "A lower arrangement may exist. A fragment that is no step's reactant has seldom had such a start.", "Of 161 random states and tops on covered faces, a search twice as long from another seed found one lower by over 0.1 eV for 29 (18%), by 1.12 eV at most, and only a higher one for 25. It found one for 1 of the 2 that had none.", "In 14 random cases with no spin in the narrower cells, VASP's r²SCAN+rVV10 gave the saddles' heights over their two ends within 0.008 eV of this program's on average (1.0% of their mean size), and 0.04 eV at worst."], "outcome": "The top is a saddle that was converged on DFT's forces, with a negative curvature along its mode. DFT relaxations from its two sides gave the structures before and after it. Those could stop at 0.05 eV/Å, so either may be a shelf and no true minimum.", "top_above_the_reactants_eV": {"covered": {"rev-vdW-DF2": 0.64, "r²SCAN+rVV10": 0.53, "optB88-vdW": 0.9, "RPBE": 1.53, "range": "1.00 eV, 111% of their mean size (0.37 eV without RPBE)"}, "clean": {"rev-vdW-DF2": 0.38, "r²SCAN+rVV10": 0.36, "optB88-vdW": 0.55, "RPBE": 1.07}}, "top_above_the_free_molecule_eV": {"covered": {"rev-vdW-DF2": -0.83, "r²SCAN+rVV10": -1.25, "optB88-vdW": -0.81, "RPBE": 1.99, "range": "3.24 eV, 266% of their mean size (0.44 eV without RPBE)", "signs": "differ, but only by RPBE's"}, "clean": {"rev-vdW-DF2": -1.12, "r²SCAN+rVV10": -1.58, "optB88-vdW": -0.94, "RPBE": 1.69}}, "rise_of_the_top_from_the_clean_face_eV": {"rev-vdW-DF2": 0.28, "r²SCAN+rVV10": 0.32, "optB88-vdW": 0.13, "RPBE": 0.3, "range": "0.19 eV, 74% of their mean size (0.19 eV without RPBE)", "signs": "agree"}, "rates": {"about": "By transition-state theory, at kT/h over the highest in free energy of the top and the two sides, with no tunnelling, diffusion or count of equivalent paths. Where two fragments meet, a constant is per site, and is to be multiplied by both coverages. The adsorbate's atoms vibrate harmonically on a rigid slab, with imaginary modes and those under 50 cm⁻¹ raised to that, which understates the entropy of what is loosely bound. They leave out the layer's own vibrations and the entropy of its arrangements. The products apart have no energy here, so no rise to them is counted.", "°C": [200, 300, 400], "forward": {"rev-vdW-DF2_zero_point_change_to_the_top_eV": -0.25, "rev-vdW-DF2_prefactor_over_the_top_at_300_°C_per_s": "6.7e+12", "log10_rate_constant_per_s": {"rev-vdW-DF2": [8.6, 9.4, 10.0], "r²SCAN+rVV10": [9.8, 10.4, 10.8], "optB88-vdW": [5.9, 7.1, 8.1], "RPBE": [-0.9, 1.5, 3.3], "range": [10.7, 8.9, 7.5], "range_without_RPBE": [3.9, 3.3, 2.7]}}, "from_the_gas": {"about": "Of an ideal gas that is trapped at every collision, and then either leaves or takes this step, on 15 sites a nm². It assumes a free way to where the path begins, which may be a ready hole in the layer, so the real chance may be orders of magnitude lower.", "collisions_per_site_and_s_at_10_Pa": [4700.0, 4300.0, 4000.0], "log10_chance_per_collision_if_the_way_in_is_free": {"rev-vdW-DF2": [0.0, 0.0, 0.0], "r²SCAN+rVV10": [0.0, 0.0, 0.0], "optB88-vdW": [0.0, 0.0, 0.0], "RPBE": [-24.7, -21.3, -18.8], "range": [24.7, 21.3, 18.8], "range_without_RPBE": [0.0, 0.0, 0.0]}}}, "in_rev-vdW-DF2": {"apart": {"Ru(EtCp)(dmpd)*": "C to 1 Ru"}, "along_the_path": {"before": {"eV_against_the_top_on_the_structures_mesh": -0.49, "parting_C2–H3_Å": 1.12, "bonded": "C to 1 Ru (×3); H to 1 Ru"}, "top": {"eV_against_the_top_on_the_structures_mesh": 0.0, "parting_C2–H3_Å": 1.59, "bonded": "C to 1 Ru (×3); H to 1 Ru"}, "after": {"eV_against_the_top_on_the_structures_mesh": -0.5, "parting_C2–H3_Å": 2.59, "bonded": "C to 2 Ru; H to 3 Ru; C to 1 Ru (×2)"}}, "at_the_top": {"bonds_to_the_slab_Å": {"C2–Ru(s)": [2.21], "H3–Ru(s)": [1.73], "C10–Ru(s)": [2.45], "C13–Ru(s)": [2.2]}, "own_bonds_Å": {"Ru1–C2": 2.15, "Ru1–C5": 2.18, "C2–C5": 1.44, "C5–C6": 1.5, "Ru1–C10": 2.29, "C5–C10": 1.46, "Ru1–C12": 2.2, "C10–C12": 1.46, "Ru1–C13": 2.29, "C12–C13": 1.45, "Ru1–H15": 1.98, "C12–C16": 1.5, "C20–C24": 1.53, "Ru1–C27": 2.23, "C24–C27": 1.5, "Ru1–C28": 2.18, "C27–C28": 1.43, "Ru1–C30": 2.19, "C28–C30": 1.44, "Ru1–C32": 2.21, "C30–C32": 1.43, "Ru1–C34": 2.19, "C27–C34": 1.44, "C32–C34": 1.44}, "bader_charge_e": 0.2, "bader_charges_e": {"Ru1": 0.71, "C2": -0.31, "C5": -0.09, "C6": 0.01, "C10": -0.17, "C12": -0.1, "C13": -0.25, "C16": 0.01, "C20": 0.03, "C24": 0.07, "C27": -0.07, "C28": -0.11, "C30": -0.1, "C32": -0.09, "C34": -0.11}, "work_function_eV": {"the_layer_alone": 6.06, "with_it": 4.17}, "wavenumbers_cm-1": "951i 34 42 48 58 80 95 106 110 114 129 156 169 173 214 225 257 268 286 335 363 379 387 399 404 423 436 442 445 466 499 572 575 589 613 622 676 763 801 811 836 837 864 868 883 892 894 910 934 965 971 975 978 991 1002 1030 1035 1044 1046 1057 1111 1179 1186 1209 1237 1241 1285 1289 1297 1343 1346 1355 1363 1368 1368 1375 1376 1378 1406 1412 1418 1422 1439 1448 1458 1504 2621 2647 2654 2914 2946 2950 2965 2973 3012 3024 3027 3033 3041 3045 3053 3124 3132 3140 3149", "to_the_nearest_spectators_Å": ["H4–O(l) 2.35", "H14–O(l) 2.47", "H22–O(l) 2.65"], "structure_Å": "Ru1 0.00 0.00 3.69; C2 -1.42 -0.17 2.08; H3 -0.85 -1.37 1.21; H4 -2.39 -0.58 2.38; C5 -1.25 1.22 2.38; C6 -2.43 2.05 2.81; H7 -3.16 1.44 3.35; H8 -3.00 2.46 1.94; H9 -2.14 2.93 3.40; C10 0.06 1.86 2.37; H11 0.07 2.89 2.74; C12 1.35 1.19 2.44; C13 1.60 -0.18 2.06; H14 2.54 -0.59 2.43; H15 0.75 -0.94 2.12; C16 2.54 2.02 2.84; H17 3.17 1.46 3.55; H18 2.26 3.00 3.25; H19 3.23 2.23 1.98; C20 -2.09 -3.30 3.88; H21 -1.44 -4.04 4.37; H22 -1.61 -3.00 2.94; H23 -3.03 -3.80 3.63; C24 -2.35 -2.09 4.79; H25 -3.11 -1.44 4.34; H26 -2.78 -2.44 5.75; C27 -1.13 -1.28 5.12; C28 0.24 -1.69 5.04; H29 0.58 -2.67 4.70; C30 1.08 -0.61 5.50; H31 2.16 -0.64 5.57; C32 0.23 0.49 5.83; H33 0.55 1.46 6.21; C34 -1.12 0.09 5.57; H35 -2.01 0.70 5.71; Ru(s) -1.24 -0.32 -0.12; Ru(s) 0.10 2.01 -0.08; Ru(s) 1.46 -0.33 -0.13; O(l) -3.89 -1.91 1.15; O(l) 4.21 -1.90 1.17; O(l) 0.06 -4.16 1.25"}}, "notes": ["In RPBE the reactant lies above the free molecule at this structure, so barriers and rates from that state mean little there."], "doubts": ["The barrier to getting through the layer from the gas has no estimate here, and may be what limits this step."], "run_times": ["a search for a fragment's layers with the learned potential PET-MAD (137 atoms): 3,325 s on 16 vCPUs (AMD EPYC).", "anneals by molecular dynamics, and relaxations with a learned potential, and not DFT (112 atoms): 113 s on one shared H100.", "relaxations with a learned potential, and not DFT (112 atoms): 1 s on one shared H100.", "rev-vdW-DF2 relaxation of a slab in our DFT code, 4 runs (112 atoms): 83 to 99 s each on 16 vCPUs (AMD EPYC).", "rev-vdW-DF2 single point on a slab in our DFT code, with a search for lower electronic states, 3 runs (112 atoms): 46 to 923 s each on 16 vCPUs (AMD EPYC).", "a search for a fragment's poses with the learned potential PET-MAD (135 atoms): 786 s on 16 vCPUs (AMD EPYC).", "a search for a step's saddles with the learned potential PET-MAD, 2 runs (135 to 147 atoms): 1,940 to 2,212 s each on 16 vCPUs (AMD EPYC).", "a search for a fragment's poses among spectators with the learned potential PET-MAD (147 atoms): 390 s on 16 vCPUs (AMD EPYC).", "rev-vdW-DF2 search for a saddle and its ends in our DFT code, with the learned potential PET-MAD choosing the steps (147 atoms): 2,294 s on 16 vCPUs (AMD EPYC).", "r²SCAN+rVV10 single point on a slab in our DFT code, with a search for lower electronic states, 2 runs (112 to 147 atoms): 363 to 663 s each on 16 vCPUs (AMD EPYC).", "optB88-vdW single point on a slab in our DFT code, with a search for lower electronic states, 2 runs (112 to 147 atoms): 110 to 178 s each on 16 vCPUs (AMD EPYC).", "RPBE single point on a slab in our DFT code, with a search for lower electronic states, 2 runs (112 to 147 atoms): 75 to 79 s each on 16 vCPUs (AMD EPYC).", "a run of our DFT code that needed more memory (147 atoms): 1,223 s on 16 vCPUs (AMD EPYC).", "rev-vdW-DF2 single point on a slab in our DFT code, with a search for lower electronic states (147 atoms): 628 s on 32 vCPUs (AMD EPYC).", "rev-vdW-DF2 force constants of an adsorbate by finite differences in our DFT code, 6 runs (147 atoms): 1,373 to 1,929 s each on 16 vCPUs (AMD EPYC)."]}